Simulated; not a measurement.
{"material": "BiITe on In₂Se₃-oct", "family": "stacked monolayers of unlike semiconductors", "design": {"first": "In2Se3-oct", "second": "BiITe"}, "what": "The band offsets of one monolayer on another. The barrier for an electron is the second sheet's conduction edge less the first's, and for a hole the first's valence edge less the second's. Where a sheet's two faces are of different elements, the one named last faces the other sheet. A polar sheet's free structure may be given either way up. No sheet's stability was tested. Structures are Cartesian, in Å.", "method": "The programs are VASP 6.6.1 (our patched build r9) and our DFT code, both without spin polarisation. Each free sheet is relaxed in r²SCAN+rVV10 in VASP, within its structure type, after a rough relaxation in PBEsol. Its band edges against the vacuum are from HSE06 in VASP, plus a shift by spin–orbit coupling. Its r²SCAN edges, which are given for comparison, are also VASP's, without the coupling. For In₂Se₃-oct, the spin–orbit shift is from r²SCAN in VASP. The rise in the vacuum level across In₂Se₃-oct is from HSE06 in VASP, without the coupling. For BiITe, the spin–orbit shift is the difference between HSE06's bands with and without the coupling, in our DFT code. That sheet's bands are then interpolated onto a finer k-mesh, with the help of r²SCAN's bands with the coupling, also from our DFT code. The rise in the vacuum level across BiITe is from HSE06 in VASP, plus what the coupling adds to it in our DFT code's HSE06. A slightly strained common cell gives the spacing, the binding and the dipole that joining makes, which is added to the offsets. The stack is relaxed in r²SCAN+rVV10 in VASP, with no dipole correction, and then in our DFT code, with a dipole correction, to forces of 0.03 eV/Å. Its binding and dipole are from single points in r²SCAN+rVV10 in our DFT code, with a dipole correction and without spin–orbit coupling. The common cell stands for a twisted or incommensurate stack, on which the spacing and binding depend. The sheets' mixing of states and screening of each other are left out, as are excitons, and an alloy is one ordered cell. The check against measurements used only VASP, with spin–orbit shifts from r²SCAN, so the steps in our DFT code are untested against measurement.", "check_against_measurements": {"summary": "No barrier for electrons was scored against a measurement in this family. Five between dichalcogenides of Mo, W or Pt were missed by 0.07 eV on average (Baranowski 2017, Li 2021, Catanzaro 2023, Zhao 2024, Zhang 2025). The one that was found for another sheet, from MoS₂ into BN, is converted from two measurements for holes that disagree (Xing 2020, Huberich 2026), and the calculation is 1.3 eV under their mean. The barrier for holes failed its check, mostly through doubtful measurements that it missed by up to 2.8 eV, as from WSe₂ into SnS₂ (Zribi 2019). It was 0.4 to 0.5 eV too small into BN from three dichalcogenides (Ulstrup 2019, Sushko 2020, Magorrian 2022), and 0.4 too large from MoSe₂ into PbI₂ (Xiao 2020). From WS₂ into GaS it is 0.97 eV, against 0.58 for stoichiometric GaS and 0.92 for a sulphur-poor film (Lu 2021). The least change below is a guess from those misses. No binding energy was checked.", "properties": {"barrier for electrons": {"bar": "unchecked", "least_change_taken_as_resolved": "0.6 eV"}}, "failed": {"barrier for holes": "an error in a change of 1.12 eV, against a bar of 0.35 and 1.07 for predicting no change, mostly through three doubtful measurements among nine"}}, "caution": "Some of these results are doubtful; see the notes after them.", "first": {"name": "In2Se3-oct", "formula": "In2Se3", "structure_type": "the polar α form, whose octahedral In is nearer the other sheet for oct, and whose tetrahedral In for tet", "edges_against_the_facing_vacuum_eV": {"r2SCAN": {"valence": -6.705, "conduction": -5.499}, "HSE06": {"valence": -6.989, "conduction": -5.432}, "HSE06_with_spin_orbit_shift": {"valence": -6.934, "conduction": -5.43}}, "edges_in_this_cell's_zone": ["Γ", "Γ"], "gap_eV": 1.504, "least_direct_gap_eV": 1.504, "vacuum_rise_from_far_to_facing_side_eV": 1.433, "before_relaxing": {"symbols": ["Se", "In", "Se", "In", "Se"], "cell": [[4.0348, 0.0, 0.0], [-2.0174, 3.494239, 0.0], [0.0, 0.0, 20.217328]], "positions": [[0.0, 0.0, 7.0], [0.0, 2.329493, 8.199109], [0.0, 2.329493, 10.819109], [2.0174, 1.164746, 12.018218], [0.0, 0.0, 13.217328]]}, "relaxed": {"symbols": ["Se", "In", "Se", "In", "Se"], "cell": [[4.032916, 0.0, 0.0], [-2.016458, 3.492607, 0.0], [0.0, 0.0, 20.744168]], "positions": [[0.0, 0.0, 7.0], [-0.0, 2.328405, 8.237844], [-0.0, 2.328405, 10.748834], [2.016458, 1.164202, 12.42927], [0.0, 0.0, 13.744168]]}}, "second": {"name": "BiITe", "formula": "BiTeI", "structure_type": "octahedra, like CdI₂", "edges_against_the_facing_vacuum_eV": {"r2SCAN": {"valence": -5.803, "conduction": -3.918}, "HSE06": {"valence": -5.993, "conduction": -3.869}, "HSE06_with_spin_orbit_shift": {"valence": -5.725, "conduction": -4.751}}, "edges_in_this_cell's_zone": ["0.24 Å⁻¹ from Γ", "0.07 Å⁻¹ from Γ"], "gap_eV": 0.974, "least_direct_gap_eV": 1.144, "vacuum_rise_from_far_to_facing_side_eV": -0.572, "before_relaxing": {"symbols": ["I", "Bi", "Te"], "cell": [[4.3043, 0.0, 0.0], [-2.15215, 3.727633, 0.0], [0.0, 0.0, 17.378938]], "positions": [[0.0, 2.485089, 7.0], [0.0, 0.0, 8.698362], [2.15215, 1.242544, 10.378938]]}, "relaxed": {"symbols": ["I", "Bi", "Te"], "cell": [[4.355657, 0.0, 0.0], [-2.177829, 3.77211, 0.0], [0.0, 0.0, 17.788384]], "positions": [[-0.0, 2.51474, 7.0], [-0.0, 0.0, 9.077752], [2.177829, 1.25737, 10.788384]]}}, "alignment": "type II, with electrons in In₂Se₃-oct and holes in BiITe, 0.45 eV apart", "barriers_from_first_into_second_eV": {"electron": 0.528, "hole": -1.058}, "stack": {"principal_strains": [[-0.0235, -0.0235], [0.0252, 0.0252]], "spacing_A": 3.479, "rigid_binding_meV_per_A2": 12.57, "rise_of_second_sheet_by_the_dipole_eV": -0.151, "before_relaxing": {"symbols": ["Se", "In", "Se", "In", "Se", "Se", "In", "Se", "In", "Se", "Se", "In", "Se", "In", "Se", "Se", "In", "Se", "In", "Se", "Se", "In", "Se", "In", "Se", "Se", "In", "Se", "In", "Se", "Se", "In", "Se", "In", "Se", "Se", "In", "Se", "In", "Se", "Se", "In", "Se", "In", "Se", "I", "Bi", "Te", "I", "Bi", "Te", "I", "Bi", "Te", "I", "Bi", "Te", "I", "Bi", "Te", "I", "Bi", "Te", "I", "Bi", "Te"], "cell": [[11.814862, 0.0, 0.0], [-5.907431, 10.23197, 0.0], [0.0, 0.0, 27.961552]], "positions": [[0.0, 0.0, 7.0], [0.0, 2.273772, 8.237844], [0.0, 2.273772, 10.748834], [1.969144, 1.136885, 12.42927], [0.0, 0.0, 13.744168], [-1.969144, 3.410657, 7.0], [-1.969143, 5.684428, 8.237844], [-1.969143, 5.684428, 10.748834], [0.0, 4.547542, 12.42927], [-1.969144, 3.410657, 13.744168], [-3.938287, 6.821314, 7.0], [-3.938287, 9.095085, 8.237844], [-3.938287, 9.095085, 10.748834], [-1.969143, 7.958199, 12.42927], [-3.938287, 6.821314, 13.744168], [3.938287, 0.0, 7.0], [3.938287, 2.273772, 8.237844], [3.938287, 2.273772, 10.748834], [5.907431, 1.136885, 12.42927], [3.938287, 0.0, 13.744168], [1.969144, 3.410657, 7.0], [1.969144, 5.684428, 8.237844], [1.969144, 5.684428, 10.748834], [3.938288, 4.547542, 12.42927], [1.969144, 3.410657, 13.744168], [0.0, 6.821314, 7.0], [0.0, 9.095085, 8.237844], [0.0, 9.095085, 10.748834], [1.969144, 7.958199, 12.42927], [0.0, 6.821314, 13.744168], [7.876575, 0.0, 7.0], [7.876575, 2.273772, 8.237844], [7.876575, 2.273772, 10.748834], [9.845718, 1.136885, 12.42927], [7.876575, 0.0, 13.744168], [5.907431, 3.410657, 7.0], [5.907431, 5.684428, 8.237844], [5.907431, 5.684428, 10.748834], [7.876575, 4.547542, 12.42927], [5.907431, 3.410657, 13.744168], [3.938288, 6.821314, 7.0], [3.938288, 9.095085, 8.237844], [3.938288, 9.095085, 10.748834], [5.907431, 7.958199, 12.42927], [3.938288, 6.821314, 13.744168], [7.06135, 1.144474, 20.961552], [8.749187, 3.09342, 18.8838], [6.217431, 3.580657, 17.173168], [3.685675, 4.067894, 20.961552], [5.373513, 6.01684, 18.8838], [2.841756, 6.504077, 17.173168], [-3.065675, 9.914734, 20.961552], [4.529594, 1.63171, 18.8838], [1.997837, 2.118947, 17.173168], [0.31, 6.991314, 20.961552], [1.997838, 8.94026, 18.8838], [-0.533919, 9.427497, 17.173168], [-0.533919, 2.606184, 20.961552], [1.153919, 4.55513, 18.8838], [-1.377838, 5.042367, 17.173168], [4.529594, 8.453024, 20.961552], [0.31, 0.17, 18.8838], [9.593105, 0.657237, 17.173168], [7.905268, 5.529604, 20.961552], [-2.221756, 7.47855, 18.8838], [7.06135, 7.965787, 17.173168]]}, "relaxed": {"symbols": ["Se", "In", "Se", "In", "Se", "Se", "In", "Se", "In", "Se", "Se", "In", "Se", "In", "Se", "Se", "In", "Se", "In", "Se", "Se", "In", "Se", "In", "Se", "Se", "In", "Se", "In", "Se", "Se", "In", "Se", "In", "Se", "Se", "In", "Se", "In", "Se", "Se", "In", "Se", "In", "Se", "I", "Bi", "Te", "I", "Bi", "Te", "I", "Bi", "Te", "I", "Bi", "Te", "I", "Bi", "Te", "I", "Bi", "Te", "I", "Bi", "Te"], "cell": [[11.814862, 0.0, 0.0], [-5.907431, 10.23197, 0.0], [0.0, 0.0, 28.095768]], "positions": [[0.0016, 0.003948, 7.050445], [0.010128, 2.276665, 8.345448], [-0.013324, 2.283493, 10.851536], [1.952613, 1.173786, 12.550111], [0.012838, 0.002126, 13.925478], [9.860274, 3.408759, 7.034855], [-1.956389, 5.680734, 8.324423], [-1.962166, 5.701338, 10.831763], [-0.02092, 4.558611, 12.562125], [9.823139, 3.3983, 13.899565], [-3.916993, 6.822759, 7.020096], [-3.94313, 9.08216, 8.335223], [-3.919423, 9.114884, 10.841793], [-1.962832, 7.970737, 12.569392], [-3.921063, 6.779096, 13.880352], [3.928317, -0.016352, 7.02426], [3.933649, 2.272054, 8.283065], [3.926927, 2.269779, 10.785792], [5.893523, 1.12605, 12.493491], [3.918553, 0.029951, 13.894254], [1.956021, 3.421284, 7.021439], [1.977094, 5.698037, 8.308344], [1.944203, 5.700267, 10.814096], [3.937338, 4.572166, 12.433879], [1.992346, 3.469218, 13.871676], [-0.000323, 6.831014, 7.027999], [-0.008552, 9.100086, 8.328009], [0.005026, 9.082164, 10.83634], [1.986088, 7.960269, 12.560022], [0.012173, 6.835241, 13.922474], [7.871473, -0.006533, 7.032088], [7.874969, 2.277856, 8.303055], [7.886636, 2.255848, 10.806543], [9.843073, 1.117111, 12.569681], [7.844403, 0.005909, 13.90602], [5.909145, 3.401755, 6.992951], [5.91019, 5.679741, 8.272533], [5.923539, 5.705195, 10.774568], [7.881091, 4.529448, 12.478301], [5.882745, 3.414729, 13.8036], [3.937047, 6.843692, 7.016075], [3.933558, 9.105348, 8.338241], [3.945326, 9.095757, 10.844167], [5.949371, 7.975018, 12.528581], [3.98706, 6.8198, 13.857043], [7.066404, 1.126388, 21.037175], [8.762984, 3.087685, 19.032785], [6.231651, 3.583268, 17.405569], [3.676115, 4.049222, 21.03058], [5.362283, 6.019826, 19.033538], [2.81885, 6.476509, 17.367672], [-3.047909, 9.895162, 21.03971], [4.531946, 1.60955, 19.020405], [1.991355, 2.076743, 17.371144], [0.2936, 6.981809, 21.013698], [1.99822, 8.931149, 19.00446], [-0.513714, 9.420604, 17.336799], [-0.53657, 2.606168, 21.069857], [1.138947, 4.534613, 19.013242], [-1.384661, 5.033241, 17.3443], [4.510739, 8.43862, 21.059246], [0.301459, 0.161806, 19.04266], [9.608272, 0.659903, 17.360024], [7.909012, 5.546643, 21.027819], [-2.224652, 7.477793, 18.983147], [7.027108, 7.98312, 17.362065]]}}, "notes_on_the_results": {"warnings": ["One barrier is too near zero for this method to settle the type of alignment."]}, "run_times": ["HSE06 bands of a free sheet in our DFT code, on 12×12 k-points (3 atoms): 35 s on 16 vCPUs (Intel Xeon).", "HSE06 bands of a free sheet with spin–orbit coupling in our DFT code, on 12×12 k-points (3 atoms): 598 s on 16 vCPUs (Intel Xeon).", "r²SCAN bands of a free sheet with spin–orbit coupling in our DFT code, on 24×24 k-points (3 atoms): 79 s on 16 vCPUs (Intel Xeon).", "relaxation in r²SCAN+rVV10, in our DFT code (66 atoms): 49 s on 16 vCPUs (AMD EPYC).", "single point in r²SCAN+rVV10, in our DFT code (66 atoms): 54 s on 16 vCPUs (Intel Xeon).", "single point in r²SCAN+rVV10, in our DFT code, 2 runs (21 to 45 atoms): 16 to 34 s each on 8 vCPUs (AMD EPYC)."]}